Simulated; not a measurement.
{"formula": "Ba2Ca6Ir", "space_group": "Fm-3m", "property": "electric field gradients and quadrupole couplings", "method": {"name": "r²SCAN", "program": "dft", "known_error": "In our tests on 74 crystals, none a known magnet or with a U, 83 quadrupole couplings lay typically 10% from the measured ones, but small ones can be far off, and in four salts with nearly degenerate d orbitals Fe's Mössbauer splittings were mostly 1.6 to 3 times too large."}, "notes": ["The gradients are for atoms at rest. Vzz is the tensor's principal value of largest size. A coupling is the size of eQVzz/h, for the isotope's tabulated quadrupole moment Q (Stone, IAEA, INDC(NDS)-0833, 2021).", "Spin–orbit coupling is left out, which can move the gradients at and beside Ir. In our tests it moved some heavy elements' by next to nothing, and Bi's in Bi₂Se₃ by over half.", "The gradients are those of the magnetic state, whose order, uneven filling of the orbitals or slight distortion can give a site a gradient or an asymmetry that the structure's symmetry forbids. Where it makes a site's atoms differ, the largest is given. An NQR line leaves out the hyperfine field of that order, which would split it."], "caution": "The crystal's structure or ground state is in some doubt; see the notes after the results.", "values": {"sites": {"Ba": {"Vzz_1e21_V_per_m2": 0.0}, "Ca": {"Vzz_1e21_V_per_m2": -2.56, "asymmetry": 0.0, "Vzz_axis": "along ⟨100⟩ (towards a neighbouring Ir)", "isotope": "43Ca", "quadrupole_coupling_size_MHz": 2.52, "highest_NQR_line_MHz": 0.54}, "Ir": {"Vzz_1e21_V_per_m2": 0.0}}}, "structure": {"cell": {"a": 11.605}, "sites": [["Ba", "8c", 0.25, 0.25, 0.25], ["Ca", "24e", 0.2397, 0, 0], ["Ir", "4a", 0, 0, 0]], "relaxed_in": "r²SCAN", "starting_structure": "a calculated one from the Alexandria database"}, "ground_state": {"method": "r²SCAN", "program": "dft", "energy_above_hull_meV_per_atom": 19, "magnetic_order": "ferromagnetic"}, "notes_on_the_results": {"notes": ["Among the atoms of Ca, Vzz lies along 3 different directions.", "The remaining notes are on the crystal's structure and ground state.", "DFT often gives a metal weak moments that the real one lacks, so this one's may not be real."]}, "run_times": {"this_property": ["r²SCAN single point with electric field gradients, 2 runs (9 atoms, spin-polarised): 64 s (8×8×8 k-mesh) and 5.9 min (1,024 k-points) on 16 vCPUs (AMD EPYC)."]}}